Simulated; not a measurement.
{"formula": "CrNbVO6", "space_group": "P4_2nm", "property": "electronic permittivity and Born charges", "method": {"name": "HSE06 perturbation theory, with the ions held, on the structure from r²SCAN+U (U = 1 eV on Cr and 1 eV on V), in its magnetic order", "program": "dft", "known_error": "In our tests of HSE06 on 15 magnetic insulators, beside four in which it gave no value or didn't finish, the electronic permittivity was typically 6% from the measured one, and no crystal's mean error was much over 10%, except in two compounds of Eu, whose values were 20 and 51% too high."}, "notes": ["The indices and the reflectance, at normal incidence, hold well below the gap and above the vibrations, and the polarisability is by Clausius and Mossotti's relation. A single permittivity is a mean over directions, and the single index and the reflectance follow from the mean electronic permittivity. The principal indices are listed lowest first, and the birefringence is their spread.", "Tensors have x along a and y in the plane of a and b, and a Born tensor is that of the atom at its site's listed position, with a row for each direction of the field. An element's sites are numbered in the structure's order.", "The remaining notes are on the crystal's structure and ground state.", "In our tests on oxides, the gap in r²SCAN with a U missed measured ones by 0.5 eV on average, and was about as often too wide as too narrow.", "r²SCAN+U can choose the wrong magnetic order, or give one to a crystal that really has none."], "caution": "Some of these results are doubtful; see the notes after them.", "structure": {"cell": {"a": 4.583, "c": 8.994}, "sites": [["Cr", "2a", 0, 0, 0], ["Nb", "2a", 0, 0, 0.3363], ["V", "2a", 0, 0, 0.6684], ["O", "4c", 0.1927, 0.1927, 0.8305], ["O", "4c", 0.1971, 0.1971, 0.4987], ["O", "4c", 0.2053, 0.2053, 0.1662]], "relaxed_in": "r²SCAN+U (U = 1 eV on Cr and 1 eV on V)", "starting_structure": "a calculated one from the Alexandria database"}, "values": {"electronic_permittivity": 6.32, "refractive_index": 2.51, "principal_refractive_indices": [2.484, 2.484, 2.572], "birefringence": 0.088, "reflectance_below_the_gap": 0.186, "electronic_polarisability_Å3_per_formula_unit": 14.4, "electronic_permittivity_tensor": [[6.17, 0, 0], [0, 6.17, 0], [0, 0, 6.61]], "born_charges_e": [{"site": "Cr", "mean": 3.6, "tensor": [[3.5, -0.46, 0], [-0.46, 3.5, 0], [0, 0, 3.8]]}, {"site": "Nb", "mean": 7.91, "tensor": [[7.61, -0.75, 0], [-0.75, 7.61, 0], [0, 0, 8.51]]}, {"site": "V", "mean": 6.22, "tensor": [[6.1, -1.75, 0], [-1.75, 6.1, 0], [0, 0, 6.44]]}, {"site": "O1", "mean": -2.95, "tensor": [[-3.06, -1.8, -0.4], [-1.8, -3.06, -0.4], [-0.53, -0.53, -2.72]]}, {"site": "O2", "mean": -2.78, "tensor": [[-2.35, -1.11, -0.31], [-1.11, -2.35, -0.31], [-0.11, -0.11, -3.63]]}, {"site": "O3", "mean": -3.13, "tensor": [[-3.19, -2.04, 0.61], [-2.04, -3.19, 0.61], [0.3, 0.3, -3.02]]}]}, "ground_state": {"method": "r²SCAN+U", "program": "dft", "energy_above_hull_meV_per_atom": 9, "magnetic_order": "ferromagnetic"}, "notes_on_the_results": {"notes": ["Where the gap without exact exchange is narrow or closed, as it is here, HSE06's electronic permittivity can be far off.", "The structure's stability wasn't tested in HSE06. In r²SCAN+U a vibration at Γ is imaginary, at 87i cm⁻¹."]}, "run_times": {"this_property": ["HSE06 single point (18 atoms, 75 k-points, spin-polarised): 3.0 min on 16 vCPUs (Intel Xeon).", "HSE06 DFPT permittivity and Born charges with their ground state (18 atoms, 75 k-points, further k-points of its own for the field's response, spin-polarised): 6.8 min on 32 vCPUs (Intel Xeon).", "Together these used 4.5 vCPU-hours."]}}